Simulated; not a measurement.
{"formula": "BaTi6O13", "space_group": "P-1", "property": "Raman spectrum", "method": {"name": "harmonic modes at Γ, from force constants, Born charges and Raman tensors by perturbation theory in r²SCAN, with Placzek's formula for a powder's areas at 532 nm and 300 K, off resonance", "program": "The DFT code, with our own scripts for the modes, their symmetries and their areas", "known_error": "In our tests on 40 insulators, half of 110 measured Raman lines were met within 1.4%, and nine in ten within 7%; the line of largest area was the one that is measured strongest in 8 of 10 crystals (whose spectra we took from memory), and no efficiency was set against a measured one."}, "notes": ["Strongest means of largest area. Widths aren't calculated, and a narrow line may stand taller.", "Only a few kinds of bond are examined in naming a mode's motion, so it may also stretch others.", "The remaining notes are on the crystal's structure and ground state.", "In a wide-gap oxide of Ti, V, Nb, Ta, Mo or W, the gap in r²SCAN is typically 0 to 15% below the measured edge of absorption, by our tests."], "caution": "Some of these results are doubtful; see the notes after them.", "values": {"lines_allowed_by_symmetry": 60, "strongest_line_cm-1": 140, "strongest_line_percent_of_area": 10, "strongest_line_efficiency_1e-9_per_cm_per_sr": 480, "total_efficiency_1e-9_per_cm_per_sr": 4900, "lines": [{"frequency_cm-1": 75, "symmetry": "Ag", "area_percent_of_strongest": 3, "kinetic_energy_and_motion": "Ba 95%"}, {"frequency_cm-1": 79, "symmetry": "Ag", "area_percent_of_strongest": 7, "kinetic_energy_and_motion": "Ba 92%"}, {"frequency_cm-1": 86, "symmetry": "Ag", "area_percent_of_strongest": 7, "kinetic_energy_and_motion": "Ba 92%"}, {"frequency_cm-1": 115, "symmetry": "Ag", "area_percent_of_strongest": 26, "kinetic_energy_and_motion": "Ti 84%"}, {"frequency_cm-1": 116, "symmetry": "Ag", "area_percent_of_strongest": 11, "kinetic_energy_and_motion": "Ti 88%"}, {"frequency_cm-1": 130, "symmetry": "Ag", "area_percent_of_strongest": 26, "kinetic_energy_and_motion": "Ti 78%, O 20%"}, {"frequency_cm-1": 140, "symmetry": "Ag", "area_percent_of_strongest": 100, "kinetic_energy_and_motion": "Ti 82%, O 16%"}, {"frequency_cm-1": 146, "symmetry": "Ag", "area_percent_of_strongest": 20, "kinetic_energy_and_motion": "Ti 86%"}, {"frequency_cm-1": 176, "symmetry": "Ag", "area_percent_of_strongest": 73, "kinetic_energy_and_motion": "Ti 91%"}, {"frequency_cm-1": 180, "symmetry": "Ag", "area_percent_of_strongest": 33, "kinetic_energy_and_motion": "Ti 55%, O 45%"}, {"frequency_cm-1": 199, "symmetry": "Ag", "area_percent_of_strongest": 11, "kinetic_energy_and_motion": "Ti 71%, O 29%"}, {"frequency_cm-1": 206, "symmetry": "Ag", "area_percent_of_strongest": 8, "kinetic_energy_and_motion": "O 62%, Ti 38%"}, {"frequency_cm-1": 217, "symmetry": "Ag", "area_percent_of_strongest": 24, "kinetic_energy_and_motion": "Ti 52%, O 48%"}, {"frequency_cm-1": 221, "symmetry": "Ag", "area_percent_of_strongest": 4, "kinetic_energy_and_motion": "Ti 55%, O 44%"}, {"frequency_cm-1": 224, "symmetry": "Ag", "area_percent_of_strongest": 7, "kinetic_energy_and_motion": "O 61%, Ti 37%"}, {"frequency_cm-1": 228, "symmetry": "Ag", "area_percent_of_strongest": 28, "kinetic_energy_and_motion": "Ti 53%, O 46%"}, {"frequency_cm-1": 251, "symmetry": "Ag", "area_percent_of_strongest": 11, "kinetic_energy_and_motion": "O 85%"}, {"frequency_cm-1": 258, "symmetry": "Ag", "area_percent_of_strongest": 6, "kinetic_energy_and_motion": "O 67%, Ti 32%"}, {"frequency_cm-1": 261, "symmetry": "Ag", "area_percent_of_strongest": 10, "kinetic_energy_and_motion": "O 72%, Ti 27%"}, {"frequency_cm-1": 277, "symmetry": "Ag", "area_percent_of_strongest": 22, "kinetic_energy_and_motion": "O 76%, Ti 24%"}, {"frequency_cm-1": 280, "symmetry": "Ag", "area_percent_of_strongest": 10, "kinetic_energy_and_motion": "O 78%, Ti 22%"}, {"frequency_cm-1": 289, "symmetry": "Ag", "area_percent_of_strongest": 12, "kinetic_energy_and_motion": "O 63%, Ti 36%"}, {"frequency_cm-1": 291, "symmetry": "Ag", "area_percent_of_strongest": 11, "kinetic_energy_and_motion": "O 62%, Ti 38%"}, {"frequency_cm-1": 298, "symmetry": "Ag", "area_percent_of_strongest": 14, "kinetic_energy_and_motion": "O 67%, Ti 33%"}, {"frequency_cm-1": 311, "symmetry": "Ag", "area_percent_of_strongest": 8, "kinetic_energy_and_motion": "O 84%, Ti 16%"}, {"frequency_cm-1": 317, "symmetry": "Ag", "area_percent_of_strongest": 10, "kinetic_energy_and_motion": "O 78%, Ti 22%"}, {"frequency_cm-1": 323, "symmetry": "Ag", "area_percent_of_strongest": 5, "kinetic_energy_and_motion": "O 66%, Ti 34%"}, {"frequency_cm-1": 345, "symmetry": "Ag", "area_percent_of_strongest": 22, "kinetic_energy_and_motion": "O 63%, Ti 37%"}, {"frequency_cm-1": 348, "symmetry": "Ag", "area_percent_of_strongest": 32, "kinetic_energy_and_motion": "O 88%"}, {"frequency_cm-1": 359, "symmetry": "Ag", "area_percent_of_strongest": 32, "kinetic_energy_and_motion": "O 74%, Ti 26%"}, {"frequency_cm-1": 368, "symmetry": "Ag", "area_percent_of_strongest": 20, "kinetic_energy_and_motion": "O 73%, Ti 27%"}, {"frequency_cm-1": 382, "symmetry": "Ag", "area_percent_of_strongest": 19, "kinetic_energy_and_motion": "O 80%, Ti 20%"}, {"frequency_cm-1": 399, "symmetry": "Ag", "area_percent_of_strongest": 5, "kinetic_energy_and_motion": "O 92%"}, {"frequency_cm-1": 406, "symmetry": "Ag", "area_percent_of_strongest": 4, "kinetic_energy_and_motion": "O 76%, Ti 24%"}, {"frequency_cm-1": 414, "symmetry": "Ag", "area_percent_of_strongest": 17, "kinetic_energy_and_motion": "O 80%, Ti 20%; stretches Ti–O"}, {"frequency_cm-1": 426, "symmetry": "Ag", "area_percent_of_strongest": 23, "kinetic_energy_and_motion": "O 77%, Ti 23%; stretches Ti–O"}, {"frequency_cm-1": 430, "symmetry": "Ag", "area_percent_of_strongest": 7, "kinetic_energy_and_motion": "O 87%"}, {"frequency_cm-1": 439, "symmetry": "Ag", "area_percent_of_strongest": 14, "kinetic_energy_and_motion": "O 89%"}, {"frequency_cm-1": 450, "symmetry": "Ag", "area_percent_of_strongest": 17, "kinetic_energy_and_motion": "O 68%, Ti 32%"}, {"frequency_cm-1": 456, "symmetry": "Ag", "area_percent_of_strongest": 28, "kinetic_energy_and_motion": "O 94%; stretches Ti–O"}, {"frequency_cm-1": 462, "symmetry": "Ag", "area_percent_of_strongest": 21, "kinetic_energy_and_motion": "O 89%; stretches Ti–O"}, {"frequency_cm-1": 474, "symmetry": "Ag", "area_percent_of_strongest": 3, "kinetic_energy_and_motion": "O 89%; stretches Ti–O"}, {"frequency_cm-1": 489, "symmetry": "Ag", "area_percent_of_strongest": 7, "kinetic_energy_and_motion": "O 68%, Ti 32%"}, {"frequency_cm-1": 491, "symmetry": "Ag", "area_percent_of_strongest": 6, "kinetic_energy_and_motion": "O 73%, Ti 27%"}, {"frequency_cm-1": 497, "symmetry": "Ag", "area_percent_of_strongest": 14, "kinetic_energy_and_motion": "O 87%; stretches Ti–O"}, {"frequency_cm-1": 512, "symmetry": "Ag", "area_percent_of_strongest": 7, "kinetic_energy_and_motion": "O 73%, Ti 27%; stretches Ti–O"}, {"frequency_cm-1": 521, "symmetry": "Ag", "area_percent_of_strongest": 6, "kinetic_energy_and_motion": "O 80%, Ti 20%; stretches Ti–O"}, {"frequency_cm-1": 530, "symmetry": "Ag", "area_percent_of_strongest": 11, "kinetic_energy_and_motion": "O 74%, Ti 26%; stretches Ti–O"}, {"frequency_cm-1": 537, "symmetry": "Ag", "area_percent_of_strongest": 14, "kinetic_energy_and_motion": "O 88%; stretches Ti–O"}, {"frequency_cm-1": 549, "symmetry": "Ag", "area_percent_of_strongest": 17, "kinetic_energy_and_motion": "O 86%; stretches Ti–O"}, {"frequency_cm-1": 570, "symmetry": "Ag", "area_percent_of_strongest": 27, "kinetic_energy_and_motion": "O 82%, Ti 18%; stretches Ti–O"}, {"frequency_cm-1": 585, "symmetry": "Ag", "area_percent_of_strongest": 41, "kinetic_energy_and_motion": "O 86%; stretches Ti–O"}, {"frequency_cm-1": 608, "symmetry": "Ag", "area_percent_of_strongest": 52, "kinetic_energy_and_motion": "O 78%, Ti 22%; stretches Ti–O"}, {"frequency_cm-1": 613, "symmetry": "Ag", "area_percent_of_strongest": 20, "kinetic_energy_and_motion": "O 68%, Ti 32%; stretches Ti–O"}, {"frequency_cm-1": 626, "symmetry": "Ag", "area_percent_of_strongest": 26, "kinetic_energy_and_motion": "O 75%, Ti 25%; stretches Ti–O"}, {"frequency_cm-1": 720, "symmetry": "Ag", "area_percent_of_strongest": 4, "kinetic_energy_and_motion": "O 93%; stretches Ti–O"}, {"frequency_cm-1": 737, "symmetry": "Ag", "area_percent_of_strongest": 4, "kinetic_energy_and_motion": "O 88%; stretches Ti–O"}, {"frequency_cm-1": 766, "symmetry": "Ag", "area_percent_of_strongest": 4, "kinetic_energy_and_motion": "O 86%; stretches Ti–O"}, {"frequency_cm-1": 796, "symmetry": "Ag", "area_percent_of_strongest": 2, "kinetic_energy_and_motion": "O 90%; stretches Ti–O"}, {"frequency_cm-1": 829, "symmetry": "Ag", "area_percent_of_strongest": 5, "kinetic_energy_and_motion": "O 87%; stretches Ti–O"}], "optical_modes_by_where_symmetry_allows_them": {"Raman": "60Ag", "infrared": "57Au"}, "mean_electronic_permittivity": 5.62}, "structure": {"cell": {"a": 7.481, "b": 7.538, "c": 9.893, "alpha": 72.44, "beta": 74.54, "gamma": 60.98}, "sites": [["Ba", "2i", 0.1757, 0.0313, 0.1307], ["Ti", "2i", 0.0919, 0.1554, 0.503], ["Ti", "2i", 0.1813, 0.3715, 0.7517], ["Ti", "2i", 0.2548, 0.5079, 0.2793], ["Ti", "2i", 0.2908, 0.5411, 0.9809], ["Ti", "2i", 0.3692, 0.7247, 0.5028], ["Ti", "2i", 0.4218, 0.9164, 0.7682], ["O", "2i", 0.0472, 0.4147, 0.3743], ["O", "2i", 0.0628, 0.6754, 0.1405], ["O", "2i", 0.1017, 0.8739, 0.5995], ["O", "2i", 0.1302, 0.542, 0.8721], ["O", "2i", 0.1909, 0.7115, 0.3767], ["O", "2i", 0.2236, 0.1513, 0.6397], ["O", "2i", 0.2406, 0.8288, 0.8904], ["O", "2i", 0.3317, 0.9899, 0.3875], ["O", "2i", 0.3442, 0.2925, 0.1395], ["O", "2i", 0.3734, 0.1308, 0.853], ["O", "2i", 0.3818, 0.4457, 0.6092], ["O", "2i", 0.4446, 0.5828, 0.117], ["O", "2i", 0.4827, 0.2763, 0.3666]], "relaxed_in": "r²SCAN", "starting_structure": "a measured one from the Crystallography Open Database"}, "ground_state": {"method": "r²SCAN", "program": "dft", "energy_above_hull_meV_per_atom": 1, "magnetic_order": "none"}, "notes_on_the_results": {"notes": ["The line at 176 cm⁻¹ is 73% as strong as the strongest, so the calculation's error could make them change places.", "In the vibration at 140 cm⁻¹, with the largest move of an atom taken as 0.1 Å, the first-order changes of length include −0.08 to +0.08 Å for Ti–O (1.80 to 2.16 Å long, and changing most at 1.99) and −0.05 to +0.07 Å for Ba–O (2.81 to 3.23 Å long, and changing most at 2.84).", "For the three strongest lines, the sites with at least 15% of the kinetic energy are: Ti3 (20%) and Ti4 (20%) in the Ag line at 140 cm⁻¹; Ti2 (34%) and Ti1 (20%) in the Ag line at 176 cm⁻¹; O4 (20%) and O7 (16%) in the Ag line at 608 cm⁻¹. An element's sites are numbered in the structure's order.", "A separate calculation of its harmonic spectrum, by frozen waves, found no imaginary mode at its own wavevectors."]}, "run_times": {"this_property": ["r²SCAN DFPT Γ-point phonons, permittivity and Born charges with their ground state (40 atoms, 3×3×3 k-mesh, further k-points of its own for the field's response): 3.4 min on 16 vCPUs (AMD EPYC).", "r²SCAN DFPT Raman tensors and χ⁽²⁾ with their ground state (40 atoms, 12 k-points, 18-point k-mesh for the density and further k-points of its own for the field's response): 3.4 min on 16 vCPUs (AMD EPYC).", "Together these used 1.8 vCPU-hours."]}}